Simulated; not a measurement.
{"formula": "La5NiGe3", "space_group": "P6_3/mcm", "property": "optical response and colour of a metal", "method": {"name": "r²SCAN", "program": "dft", "known_error": "In our tests on 21 metals, its reflectance near 633 nm missed the measured one by 4 percentage points in the median, but by 19 to 28 in copper, TiN and AuAl₂, and in an earlier test by 38 in VN."}, "notes": ["The spectrum is that of independent particles, without local fields or spin–orbit coupling. The free electrons' damping isn't calculated, but taken as 0.1 eV. The transitions between bands are smeared by 0.1 eV, and their lifetimes, which would smooth peaks and dips, are left out.", "A reflectance is a flat surface's at normal incidence, and the colour is that of its mirror reflection in daylight. They and ε are means over polarisations. The film is free-standing and has that mean ε, and the sunlight is AM1.5G. The sphere is far smaller than the wavelength, and a value for a range is a mean over photon energy. The dip is the lowest clear local minimum from 390 to 750 nm, and its place is only rough.", "r²SCAN misplaces the f levels of La, so the transitions from or to them are unreliable.", "The lowest plasmon is taken as the first energy at which ε₁ rises through zero with an ε₂ under 2, or under 5 if that zero is sharp. The strongest peak of energy loss can lie far higher. Over 8 eV ε₁ often grazes zero, so the plasmon can be many eV wide, and another zero could have counted. Its energy hasn't been tested against measurement."], "structure": {"cell": {"a": 9.022, "c": 7.199}, "sites": [["La", "4d", "1/3", "2/3", 0], ["La", "6g", 0.2463, 0, 0.25], ["Ni", "2b", 0, 0, 0], ["Ge", "6g", 0.597, 0, 0.25]], "relaxed_in": "r²SCAN", "starting_structure": "a calculated one from the Alexandria database"}, "values": {"unscreened_plasma_energy_of_free_electrons_eV": 1.84, "least_unscreened_plasma_energy_over_polarisations_eV": 1.54, "polarisation_of_plasmon_and_onset": "along c", "lowest_plasmon_eV": 8.98, "interband_onset_eV": null, "reflectance_percent": {"450 nm": 50, "550 nm": 50, "633 nm": 49, "650 nm": 49}, "permittivity_at_633_nm": {"ε1": 3.9, "ε2": 18}, "dip_in_reflectance": {"wavelength_nm": 590, "reflectance_percent": 48}, "interband_ε2": {"0.5 eV": 31, "0.75 eV": 34, "1 eV": 31, "1.25 eV": 22, "1.5 eV": 21, "2 eV": 18, "3 eV": 13, "5 eV": 10}, "colour_CIELAB": {"L*": 76, "a*": -2, "b*": 0, "C*": 2}, "sunlight_absorbed_by_an_opaque_piece_percent": 48, "daylight_through_a_10_nm_film_percent": 24, "width_of_hyperbolic_range_eV": 0.0, "absorption_of_a_small_sphere_in_water_um2_per_um3": {"400 to 700 nm": 15, "700 to 1350 nm": 5.5}, "mean_interband_ε2_from_800_to_2500_nm": 28}, "ground_state": {"method": "r²SCAN", "program": "dft", "energy_above_hull_meV_per_atom": 105, "magnetic_order": "none"}, "notes_on_the_results": {"notes": ["The free electrons' plasma energy is 1.84 eV (1.5 across c and 2.3 along c). The plasmon is given for light polarised along c, where the crystal conducts best. That polarisation's ε₁ first rises through zero at 0.53 eV, but with an ε₂ of 18 that is too damped to count as a plasmon. The lowest zero that is sharp, or has little loss, is the plasmon at 8.98 eV.", "Up to 8 eV, the mean ε₂ of the transitions between bands has a local peak of 10 at 4.9 eV. For light polarised along c, the ε₂ of the transitions between bands is already over 1 at 0.3 eV, the lowest energy that is looked at, so no onset is given. A clear window, in which it stays under 1 just above the plasmon, is looked for only where the plasmon lies under 5 eV.", "At 633 nm, depending on the polarisation, it reflects 47% across c and 53% along c, a contrast of 6 points.", "The absorption of a small sphere of it in water has no strong, clear peak between 0.5 and 5 eV, but rises to 52 μm² per μm³ by 5 eV. The sphere's plasmon needs ε₁ near −3.5 and a small ε₂.", "From 3.86 eV to 4.83 eV, ε₁ is negative for one polarisation and positive for another, and that is the widest of several such stretches. But to count as hyperbolic it has to be larger in size than ε₂ in both, and no such range is 0.05 eV wide. Within that stretch it comes nearest at 4.65 eV, where ε is 0.97 + 9.4i across c and −0.87 + 8.3i along c."]}, "run_times": {"this_property": ["r²SCAN single point with independent-particle optics (18 atoms, 150 k-points, 386 bands, k·p interpolation between the k-points): 3.9 min on 4 vCPUs (Intel Xeon)."]}}